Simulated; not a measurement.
{"formula": "Zr3Fe5P4", "space_group": "Pm", "property": "electric field gradients and quadrupole couplings", "method": {"name": "r²SCAN", "program": "dft", "known_error": "In our tests on 74 crystals, none a known magnet or with a U, 83 quadrupole couplings lay typically 10% from the measured ones, but small ones can be far off, and in four salts with nearly degenerate d orbitals Fe's Mössbauer splittings were mostly 1.6 to 3 times too large."}, "notes": ["The gradients are for atoms at rest. Vzz is the tensor's principal value of largest size. A coupling is the size of eQVzz/h, for the isotope's tabulated quadrupole moment Q (Stone, IAEA, INDC(NDS)-0833, 2021). A site's number counts its element's sites in the structure's order.", "The gradients are those of the magnetic state, whose order, uneven filling of the orbitals or slight distortion can give a site a gradient or an asymmetry that the structure's symmetry forbids. Where it makes a site's atoms differ, the largest is given. An NQR line leaves out the hyperfine field of that order, which would split it.", "The remaining notes are on the crystal's structure and ground state.", "r²SCAN puts the magnetic metals Cr, Fe and Co too low in energy beside many of their compounds, so one that has been made can seem unstable, most of all where that element is among its competing phases.", "In square sheets of Fe in tetrahedra, r²SCAN gives moments that are too large, and often a gap. Real crystals with such sheets are mostly metals, with smaller moments or, as in FeSe and LiFeAs, no magnetic order.", "r²SCAN can give a metal moments that are too large, or that the real one lacks, and can choose the wrong order."], "caution": "Some of these results are doubtful; see the notes after them.", "structure": {"cell": {"a": 6.251, "b": 3.671, "c": 7.18, "beta": 92.26}, "sites": [["Zr", "1a", 0, 0, 0], ["Zr", "1a", 0.4882, 0, 0.8477], ["Zr", "1b", 0.5467, 0.5, 0.4809], ["Fe", "1a", 0.3802, 0, 0.2255], ["Fe", "1a", 0.8868, 0, 0.6025], ["Fe", "1b", 0.0504, 0.5, 0.3319], ["Fe", "1b", 0.152, 0.5, 0.7164], ["Fe", "1b", 0.6696, 0.5, 0.1137], ["P", "1a", 0.242, 0, 0.5196], ["P", "1a", 0.7502, 0, 0.2866], ["P", "1b", 0.3041, 0.5, 0.0658], ["P", "1b", 0.7872, 0.5, 0.804]], "relaxed_in": "r²SCAN", "starting_structure": "a guess, made by putting other elements into another crystal's structure, and relaxing or resizing it with learned potentials"}, "values": {"sites": {"Zr1": {"Vzz_1e21_V_per_m2": 1.89, "asymmetry": 0.66, "Vzz_axis": "along b", "isotope": "91Zr", "quadrupole_coupling_size_MHz": 8.04, "highest_NQR_line_MHz": 2.25}, "Zr2": {"Vzz_1e21_V_per_m2": -2.65, "asymmetry": 0.34, "Vzz_axis": "at 86° to its shortest bond (to P)", "isotope": "91Zr", "quadrupole_coupling_size_MHz": 11.3, "highest_NQR_line_MHz": 3.31}, "Zr3": {"Vzz_1e21_V_per_m2": -4.93, "asymmetry": 0.86, "Vzz_axis": "towards a neighbouring Fe", "isotope": "91Zr", "quadrupole_coupling_size_MHz": 21.0, "highest_NQR_line_MHz": 5.68}, "Fe1": {"Vzz_1e21_V_per_m2": 3.67, "asymmetry": 0.34}, "Fe2": {"Vzz_1e21_V_per_m2": -3.46, "asymmetry": 0.3}, "Fe3": {"Vzz_1e21_V_per_m2": -4.51, "asymmetry": 0.09}, "Fe4": {"Vzz_1e21_V_per_m2": 0.75, "asymmetry": 0.44}, "Fe5": {"Vzz_1e21_V_per_m2": 5.13, "asymmetry": 0.17}, "P1": {"Vzz_1e21_V_per_m2": -1.02, "asymmetry": 0.49}, "P2": {"Vzz_1e21_V_per_m2": 2.82, "asymmetry": 0.52}, "P3": {"Vzz_1e21_V_per_m2": 3.36, "asymmetry": 0.99}, "P4": {"Vzz_1e21_V_per_m2": 2.28, "asymmetry": 0.15}}}, "ground_state": {"method": "r²SCAN", "program": "dft", "energy_above_hull_meV_per_atom": 70, "magnetic_order": "antiferromagnetic", "kind_of_order_is_decided_in_this_method": false}, "notes_on_the_results": {"notes": ["At Fe1, Fe2, Fe3, Fe4, Fe5, P1, P2, P3 and P4, a coarser mesh of k-points may change the gradient by up to a quarter, or by 0.04 × 10²¹ V/m² where it is small.", "Where the asymmetry is near 1, Vzz's sign and axis say little.", "The remaining notes are on the crystal's structure and ground state.", "The magnetic order is undecided, since the lowest states are too close to rank with confidence.", "Against the structure on which the magnetic orders were first compared, the lowest one's relaxation strains the crystal by up to 1.4% and shifts atoms by up to 0.10 Å."]}, "run_times": {"this_property": ["r²SCAN single point with electric field gradients, 2 runs (24 atoms, spin-polarised): 5.3 min (280 k-points) and 12 min (600 k-points) on 16 vCPUs (AMD EPYC)."]}}